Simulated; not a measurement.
{"formula": "MnPdPtGa", "space_group": "I-4m2", "property": "orbital make-up of the electronic states", "method": {"name": "r²SCAN, with Löwdin's projections of the states", "program": "our DFT code", "known_error": "In our tests on 61 crystals, our DFT code and VASP agreed within 0.05 eV on a centre and 1 point on a share nine times in ten, but another choice of orbitals often changes a share by 10 to 60% of itself, and typically moves a centre by 0.1 eV, or by 0.3 for an early metal's d and 0.7 for a metal's p."}, "notes": ["Our DFT code projects the states on free atoms' orbitals, made orthogonal by Löwdin's method, and our own script averages over energy, so counts and shares are approximate.", "A shell's centre is the mean energy of the middle 80% of its filled states, over all its element's atoms, and its marks are the means around their 10% and 90% points. Its count includes its share of the bonds, so a formally empty shell has one too.", "Energies are from the Fermi level, and states are counted down to −12 eV, or −17 for Ga 4s and Ga 4p. A shell may have gaps between its marks, so its centre is a mean and needn't be a level. Weight in a distant band can pull a mark far out, and the centre too.", "Densities of states are of both spins, and are converged to about 5%, except beside narrow peaks and in dips. Those at the Fermi level are averaged over about 0.1 eV, so beside a steep edge they take in its tail.", "The rest of the states lies in shells that aren't named, such as most elements' outer s, or in no orbital, as between the atoms. Most metals' empty p shells aren't projected on, so their neighbours' counts and shares take in part of that weight.", "These states are calculated without spin–orbit coupling, which would split Pt 5d.", "The remaining notes are on the crystal's structure and ground state.", "r²SCAN can give a metal moments that are too large, or that the real one lacks, and can choose the wrong order."], "caution": "The crystal's structure or ground state is in some doubt; see the notes after the results.", "structure": {"cell": {"a": 4.528, "c": 5.733}, "sites": [["Mn", "2a", 0, 0, 0], ["Pd", "2c", 0, 0.5, 0.25], ["Pt", "2d", 0, 0.5, 0.75], ["Ga", "2b", 0, 0, 0.5]], "relaxed_in": "r²SCAN", "starting_structure": "a calculated one from the Alexandria database"}, "values": {"filled_shells": {"Mn 3d": {"electrons_per_atom": 5.5, "centre_eV": -3.44, "lower_mark_eV": -5.4, "upper_mark_eV": -1.6}, "Pd 4d": {"electrons_per_atom": 9.3, "centre_eV": -3.65, "lower_mark_eV": -5.6, "upper_mark_eV": -1.9}, "Pt 5d": {"electrons_per_atom": 9.1, "centre_eV": -3.92, "lower_mark_eV": -5.7, "upper_mark_eV": -1.9}, "Ga 4s": {"electrons_per_atom": 1.2, "centre_eV": -7.53, "lower_mark_eV": -9.5, "upper_mark_eV": -2.1}, "Ga 4p": {"electrons_per_atom": 2.5, "centre_eV": -4.24, "lower_mark_eV": -6.9, "upper_mark_eV": -0.8}}, "states_at_the_fermi_level_per_eV_per_atom": 0.29, "mean_states_per_eV_per_atom_in_ranges_from_the_fermi_level": {"−1.5 to 0 eV": 0.36, "−0.3 to 0 eV": 0.27, "0 to 0.3 eV": 0.33, "0 to 1.5 eV": 0.47}, "shares_at_the_fermi_level_percent": {"Ga 4p": 28, "Pt 5d": 18, "Mn 3d": 17, "Pd 4d": 16, "Ga 4s": 5, "the rest": 16}, "states_at_the_fermi_level_per_eV_per_atom_of_its_element": {"Mn 3d": 0.2, "Pd 4d": 0.18, "Pt 5d": 0.21, "Ga 4s": 0.055, "Ga 4p": 0.32}}, "ground_state": {"method": "r²SCAN", "program": "our DFT code", "energy_above_hull_meV_per_atom": 54, "magnetic_order": "antiferromagnetic"}, "notes_on_the_results": {"notes": ["Within 1.5 eV of the Fermi level the density of states, per eV and atom and averaged over about 0.1 eV, is highest (0.63) at +1.45 eV. Within 1.5 eV of the Fermi level it is lowest (0.27) at −0.10 eV.", "The remaining notes are on the crystal's structure and ground state.", "The crystal's relaxation began in space group F-43m with 4 atoms in the primitive cell, and didn't keep that symmetry.", "Against the structure on which the magnetic orders were first compared, the lowest one's relaxation strains the crystal by up to 7.4%."]}, "run_times": {"this_property": ["Our DFT code, r²SCAN single point with density of states (16 atoms, 7×7×7 k-mesh, 12×12×12 k-mesh for the density of states, spin-polarised): 79 s on 16 vCPUs (AMD EPYC)."]}}